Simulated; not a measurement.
{"formula": "Cs3CoF5", "space_group": "I4/mcm", "property": "effective masses", "method": {"name": "r²SCAN+U without spin–orbit coupling or phonons, as the bare bands' conductivity masses, averaged over each edge's carriers at 300 K", "program": "The DFT code and BoltzTraP2 26.3.1"}, "notes": ["A carrier's mass is the harmonic mean over directions.", "The distance to the next band is the least at one k-point, among the states within 0.1 eV of the edge.", "A density-of-states mass is that of one band with both spins which would hold as many carriers.", "The moments are held in their order, which a real crystal may have lost at 300 K. Another order, even of nearly the same energy, can halve or double a heavy mass.", "Values are capped at 50 mₑ. A heavier mass is only rough, and the interpolation's noise can make it far too light.", "These masses can depend strongly on the U, and with the same U two codes differed by a quarter in one of our tests. Real carriers in such a crystal may hop as small polarons, which are left out.", "The remaining notes are on the crystal's structure and ground state.", "In our tests on five chlorides and bromides, the gap in r²SCAN with a U was up to 1.5 eV too narrow. We have tested no fluoride, whose gap may be several eV too narrow.", "r²SCAN+U can choose the wrong magnetic order, or give one to a crystal that really has none."], "caution": "Some of these results are doubtful; see the notes after them.", "values": {"electron_mass_mₑ": 14, "electron_masses_by_direction_mₑ": {"in the ab plane": 40, "along c": 6.0}, "electron_density_of_states_mass_mₑ": 7.6, "effective_density_of_conduction_states_at_300_K_per_cm3": 5.2e+20, "conduction_bottom_at": "Γ", "distance_to_the_next_conduction_band_of_its_spin_eV": 0.0, "distance_to_the_conduction_bottom_of_the_other_spin_eV": 0.02, "hole_mass_mₑ": "over 50", "hole_masses_by_direction_mₑ": {"in the ab plane": "over 50", "along c": "over 50"}, "hole_density_of_states_mass_mₑ": 21, "effective_density_of_valence_states_at_300_K_per_cm3": 2.5e+21, "valence_top_at": "Γ", "distance_to_the_next_valence_band_of_its_spin_eV": 0.0, "distance_to_the_valence_top_of_the_other_spin_eV": 1.0}, "structure": {"cell": {"a": 7.948, "c": 12.728}, "sites": [["Cs", "4a", 0, 0, 0.25], ["Cs", "8h", 0.1756, 0.6756, 0], ["Co", "4b", 0, 0.5, 0.25], ["F", "4c", 0, 0, 0], ["F", "16l", 0.1356, 0.6356, 0.3411]], "relaxed_in": "r²SCAN+U (U = 2.3 eV on Co)", "starting_structure": "a calculated one from the Alexandria database"}, "ground_state": {"method": "r²SCAN+U", "program": "dft", "energy_above_hull_meV_per_atom": 37, "magnetic_order": "ferromagnetic", "kind_of_order_is_decided_in_this_method": false}, "notes_on_the_results": {"notes": ["Holes, whose edge lies at Γ: 140 mₑ in the ab plane and 300 along c, with a harmonic mean of 170. Their density-of-states mass, that of one band with both spins which would hold as many carriers as all their valleys do, is 21.5 mₑ. At the edge's own wavevector, the next band of its spin lies 0.06 eV lower. Among the states within 0.1 eV of the edge, that vertical distance falls to zero. The other spin's edge lies about 1.00 eV lower.", "The remaining notes are on the crystal's structure and ground state.", "The magnetic order is undecided, since the lowest states are too close to rank with confidence.", "The gap depends on the order: in r²SCAN+U and on the same k-points, another state, with opposed spins and no net moment, has a gap that is 0.10 eV wider."], "on_the_method": {"known_error": "We have no test on magnets or on bands as narrow as its electrons' and holes', whose masses depend strongly on the functional and the U, and whose real carriers often hop as small polarons."}}, "run_times": {"this_property": ["r²SCAN+U single point with band energies, 7 runs (18 atoms, 5×5×5 k-mesh, spin-polarised): from 12 s (bands at 1 k-point) to 1.8 min (bands at 320 k-points) on 16 vCPUs, summing to 4.8 min.", "BoltzTraP2, band interpolation and Boltzmann transport (18 atoms, 12 bands, 170 irreducible k-points): 8 s on 4 vCPUs (Intel Xeon).", "Together these used 77 vCPU-minutes."]}}